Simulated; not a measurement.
{"formula": "Ag2AlBSe4", "space_group": "I-4", "property": "point defect", "of": {"defect": "Se vacancy"}, "method": {"name": "HSE06 supercell at one k-point, with the atoms held where r²SCAN left them after a search in PBEsol, and corrected for its size", "program": "VASP 6.6.1, with our DFT code for the band gap and the permittivities, and pydefect 0.10.1 for the correction", "known_error": "Seven anion vacancies' levels were 0.5 eV from measured ones on average."}, "notes": ["Charges from +2 to −4 were calculated, in a supercell of 48 atoms whose images lie 10.6 Å apart. There, at one mean-value k-point, away from Γ, VASP relaxed 21 defect structures with PBEsol, and then, with r²SCAN, the best at each charge that the defect held. A relaxation stops, often at its first step in the second functional, once it is predicted to gain under 4 meV more in the first or 8 meV in the second, and that gain is counted. One that runs out of steps may have up to 50 meV left. The size correction (after Kumagai and Oba) uses a static permittivity of 8.7 to 9.8 by axis.", "The remaining notes are on the crystal's structure and ground state.", "r²SCAN puts Cu's and Ag's filled d levels too high, so such a compound's gap is typically 0.6 to 1.1 eV too narrow, and can close."], "caution": "Some of these results are doubtful; see the notes after them.", "structure": {"cell": {"a": 5.87, "c": 10.145}, "sites": [["Ag", "2a", 0, 0, 0], ["Ag", "2c", 0, 0.5, 0.25], ["Al", "2b", 0, 0, 0.5], ["B", "2d", 0, 0.5, 0.75], ["Se", "8g", 0.191, 0.2773, 0.635]], "relaxed_in": "r²SCAN", "starting_structure": "a calculated one from the Alexandria database"}, "values": {"host_band_gap_eV": 2.36, "stable_charges": [2, 0, -1, -2], "transition_levels": [{"charges": "+2/0", "above_valence_band_eV": 0.83, "below_conduction_band_eV": 1.54}, {"charges": "0/-1", "above_valence_band_eV": 1.74, "below_conduction_band_eV": 0.63}, {"charges": "-1/-2", "above_valence_band_eV": 2.3, "below_conduction_band_eV": 0.06}]}, "ground_state": {"method": "r²SCAN", "program": "our DFT code", "energy_above_hull_meV_per_atom": 37, "magnetic_order": "none"}, "notes_on_the_results": {"notes": ["VASP then ran HSE06 on five of the defect's structures and on the perfect cell, with the atoms held. Those are the states that were stable in r²SCAN or might become so, and the hybrid hasn't tested any other charge. The valence-band top is the perfect cell's highest level, moved by r²SCAN's step from its k-point to the true top, and the gap of 2.4 eV is HSE06's by our DFT code.", "As the Fermi level rises through the gap, the defect's charge goes from +2 to 0, then −1, then −2. (+2/0) lies 0.83 eV above the valence-band top and 1.54 eV below the conduction-band bottom. It takes more than one electron at once (negative U), and there the charge +1 lies 0.61 eV higher. (0/−1) lies 1.74 eV above the valence-band top and 0.63 eV below the conduction-band bottom. (−1/−2) lies 2.30 eV above the valence-band top and 0.06 eV below the conduction-band bottom.", "Counting from the valence-band top, the study from r²SCAN's energies, in the same gap, has (+2/0) at 0.67 eV; (0/−1) at 1.70 eV; (−1/−2) at 2.27 eV.", "At a charge of +2, one Al atom nearby moves 1.1 Å away from the site, and then has 3 Se at 2.35 Å and 1 Ag at 2.70 Å. At a charge of 0, one Ag atom nearby moves 2.3 Å, into the empty site, and then has 1 B at 2.32 Å, 1 Al at 2.62 Å and 1 Ag at 2.73 Å. At a charge of −1, with one unpaired electron and 53% of the atoms' spin on one B and one Ag, one Ag atom nearby moves 2.3 Å, into the empty site, and then has 1 B at 2.22 Å, 1 Al at 2.55 Å and 1 Ag at 2.68 Å. At a charge of −2, one Ag atom nearby moves 2.5 Å, into the empty site, and then has 1 B at 2.13 Å, 1 Al at 2.49 Å and 1 Ag at 2.64 Å.", "That near the conduction-band bottom, and at so high a charge, (−1/−2) may not lie in the gap at all, given the error of the correction for the cell's size.", "At a charge of 0, −1 and −2 it has in effect become Ag on Se's site beside a vacancy of Ag. No barrier to that change was calculated, so a plain vacancy may persist, with other levels. Only the nearest neighbours are listed, so longer bonds may be left out."]}, "run_times": {"this_property": ["Our DFT code, r²SCAN single point (8 atoms, 4×4×4 k-mesh): 5 s on 4 vCPUs (AMD EPYC 9R45).", "Our DFT code, HSE06 single point with band energies (8 atoms, 4×4×4 k-mesh, bands at 1 k-point): 47 s on 16 vCPUs (AMD EPYC).", "Our DFT code, r²SCAN single point with band energies (8 atoms, 5×5×5 k-mesh, bands at 4 k-points): 10 s on 4 vCPUs (AMD EPYC).", "Our DFT code, r²SCAN DFPT Γ-point phonons, permittivity and Born charges with their ground state (8 atoms, 5×5×5 k-mesh, further k-points of its own for the field's response): 48 s on 16 vCPUs (AMD EPYC).", "pydefect, finite-size charge corrections, 27 runs: 2 to 3 s each on 4 vCPUs (AMD EPYC), summing to 73 s.", "Its runs, timed or not, include those on the perfect crystal, and the semilocal search for the defect's structures."]}}